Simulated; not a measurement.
{"formula": "Ca4GeI4", "space_group": "C2/m", "property": "refractive index and optical absorption", "method": {"name": "r²SCAN+rVV10 by independent particles, moved to HSE06's gap, without excitons, local fields, phonons or spin–orbit coupling", "program": "dft", "known_error": "In our tests on 54 crystals with direct gaps over 1.2 eV, it missed the refractive index measured below the gap by 3% on average, while Abbe numbers were about a quarter too high, and absorption near the edge was often only half the measured."}, "notes": ["If p, d or f levels of I form a band edge, spin–orbit coupling mixes them, which can brighten a weak or forbidden transition, though not one that parity forbids, and can shrink the spread between polarisations.", "The onsets share the error of HSE06's gap. In our tests on 150 semiconductors to which it gave 1 to 4 eV, HSE06 missed the measured gap by 0.3 eV on average, and was up to about 1 eV too narrow in ionic ones.", "Coordinates of k are in the reciprocal axes of the conventional cell."], "caution": "Some of these results are doubtful; see the notes after them.", "structure": {"cell": {"a": 14.936, "b": 4.446, "c": 10.883, "beta": 120.13}, "sites": [["Ca", "4i", 0.18, 0, 0.2744], ["Ca", "4i", 0.4183, 0, 0.0866], ["Ge", "2a", 0, 0, 0], ["I", "4i", 0.1916, 0, 0.7949], ["I", "4i", 0.3919, 0, 0.5833]], "relaxed_in": "r²SCAN+rVV10", "starting_structure": "a guess, made by putting other elements into another crystal's structure, and relaxing or resizing it with learned potentials"}, "values": {"refractive_index_at_long_wavelengths": 2.43, "electronic_permittivity": 5.88, "refractive_index_at_589_nm": 2.91, "refractive_index_at_589_nm_by_polarisation": {"at 3° from c": 2.87, "along b": 2.94, "nearly perpendicular to the bc plane": 2.94}, "birefringence_at_long_wavelengths": 0.084, "birefringence_at_589_nm": 0.074, "abbe_number": null, "onset_of_direct_absorption_at_1_per_μm_eV": 1.24, "onset_above_band_gap_eV": 0.13, "onset_of_direct_absorption_at_10_per_μm_eV": 2.17, "direct_absorption_at_589_nm_per_μm": 7.9, "efficiency_of_an_ideal_solar_cell_0.5_μm_thick_by_direct_absorption_percent": 27.0}, "ground_state": {"method": "r²SCAN+rVV10", "program": "dft", "energy_above_hull_meV_per_atom": 0, "magnetic_order": "none"}, "notes_on_the_results": {"notes": ["Every transition is moved up by 0.33 eV, which makes the least direct gap 1.20 eV, as in HSE06. The band gap in HSE06 is 1.11 eV, and without phonons nothing is absorbed between the two.", "The transition across r²SCAN+rVV10's least direct gap, at the zone-boundary point k = (1, 0, 0), is weak: its Kane energy 2|p|²/m is 0.37 eV, as a mean over polarisations. The first transition at that point whose mean Kane energy is 1 eV or more lies 2.35 eV higher.", "Some polarisation reaches 1 per μm at 1.20 eV, and at 1.93 eV all of them do, a spread of 0.72 eV. The first polarisation lies along b and the last at 18° from a, 90° apart.", "Up to 8 eV, the mean ε₂, smoothed by 0.1 eV, has peaks of 5.0 at 2.7 eV and 7.5 at 7.2 eV.", "Light of 589 nm lies above the direct gap, so the index there is the real part of a complex one, which we haven't tested and which can change fast with the wavelength. The mean index rises by 0.0183 from 656 to 486 nm, for an Abbe number of 104.3, which doesn't count, since the crystal absorbs at or near those wavelengths.", "Sunlight (AM1.5G) offers 44.0 mA/cm² above the band gap of 1.11 eV, of which a film 500 nm thick on a mirror, with no reflection at its front, absorbs 36.0 by direct transitions. With only the radiative loss of a perfect absorber with that gap, a film's efficiency would be 27.0%.", "The remaining notes are on the crystal's structure and ground state.", "At its size, the gap in r²SCAN+rVV10 is typically 20 to 40% too narrow, by our tests, and can be under half the real one."]}, "run_times": {"this_property": ["HSE06 single point with band energies (9 atoms, 54 k-points, bands at 6 k-points): 33 s on 16 vCPUs (Intel Xeon).", "r²SCAN+rVV10 single point with independent-particle optics (9 atoms, 108 k-points, 135 bands, k·p interpolation between the k-points): 2.6 min on 4 vCPUs (Intel Xeon).", "r²SCAN+rVV10 single point with independent-particle optics (9 atoms, 108 k-points, 1 k-point for the optics, 36 empty bands): 74 s on 4 vCPUs (Intel Xeon).", "Together these used 24 vCPU-minutes."]}}